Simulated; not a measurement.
{"formula": "Nb0.5Mo0.5", "space_group": "Im-3m", "property": "random alloy", "of": {"alloy": "Nb1-xMox", "x": 0.5}, "method": {"name": "r²SCAN on a special quasirandom cell of 60 atoms, at 0 K and without the entropy of mixing", "program": "The DFT code, and icet 4.0 for the arrangement", "known_error": "In our tests on six alloys of two metals, the mixing energy missed the measured or fitted one by 17 meV per atom on average, and by 48 in Cu–Au."}, "notes": ["Neither end member was found to have moments, and the cell was calculated without spin.", "The distances are means over each shared site's 8 nearest atoms.", "The formation energy is relative to bcc Mo and bcc Nb."], "caution": "Some of these results are doubtful; see the notes after them.", "structure": {"cell": {"a": 3.22}, "sites": [[{"Nb": 0.5, "Mo": 0.5}, "2a", 0, 0, 0]], "relaxed_in": "r²SCAN", "starting_structure": "one between the relaxed Nb and Mo, both begun in the structure of Nb, which is a measured one from the Crystallography Open Database"}, "values": {"mixing_energy_meV_per_atom": -87.1, "interaction_parameter_eV_per_shared_site": -0.348, "formation_energy_eV_per_atom": -0.087, "density_g_per_cm3": 9.39, "volume_Å3_per_atom": 16.69, "volume_above_vegards_law_percent": -0.6, "mean_nearest_neighbour_distances_Å": {"Nb–Nb": 2.82, "Nb–Mo": 2.79, "Mo–Mo": 2.76}}, "ground_state": {"method": "r²SCAN", "program": "dft", "energy_above_hull_meV_per_atom": 44}, "notes_on_the_results": {"notes": ["Among measured and predicted phases the hull is of NbMo (Pm-3m), and lies 131 meV per atom below the end members in this structure, from which the mixing energy is taken.", "The mixing energy takes the end members on their usual meshes, and would be −86.5 meV per atom with them on the cell's own k-points. In our tests on small cells of metals, the k-points left errors of up to 4 meV per atom in the mixing energy.", "The structure is the supercell's average, in Nb's symmetry, and the atoms lie up to 0.07 Å from its sites. A learned potential took the relaxation's first steps, and DFT finished it.", "The crystal lies 44 meV per atom above another structure of this formula, one from OQMD in space group Pm-3m. That structure has a formation energy of −0.130 eV per atom and 16.7 Å³ per atom, and is listed with 2 atoms in its primitive cell. On its own mesh of k-points, that structure's gap is zero in r²SCAN."]}, "run_times": {"this_property": ["r²SCAN single point, 12 runs: from 1 s (1 atom, 8×8×8 k-mesh, spin-polarised) to 19 s (1 atom, 6,000 k-points) on 4 vCPUs, summing to 65 s.", "r²SCAN single point (60 atoms, 100 k-points): 6.6 min on 16 vCPUs (AMD EPYC).", "r²SCAN relaxation, 4 runs (1 atom): from 5 s (17×17×17 k-mesh, 5 steps) to 9 s (23×23×23 k-mesh, 4 steps) on 4 vCPUs (AMD EPYC), summing to 27 s.", "r²SCAN relaxation (60 atoms, 48 k-points, 5 steps): 18 min on 16 vCPUs (AMD EPYC).", "r²SCAN single point with band energies, 2 runs (1 atom, 14×14×14 k-mesh): 2 s (bands at 413 k-points) and 3 s (bands at 376 k-points) on 4 vCPUs (Intel Xeon).", "The learned potential PET-MAD, first guess at the structure, which DFT may not use (1 atom): 14 s on 4 vCPUs (Intel Xeon).", "The learned potential PET-MAD, relaxations of the shaken end members, with the choice of their supercell (60 atoms): 52 s on 4 vCPUs (Intel Xeon).", "icet and the learned potential PET-MAD, search for a special quasirandom structure, and its relaxation to start DFT from (60 atoms): 21 s on 4 vCPUs (Intel Xeon).", "Together these used 6.6 vCPU-hours.", "Its runs, timed or not, include those on its pure end members."]}}